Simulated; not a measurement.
{"formula": "CsTi3Bi5", "space_group": "P6/mmm", "property": "the elastic constants, and the bulk, shear and Young's moduli, in a hybrid", "method": {"name": "small strains in a hybrid, starting from the crystal as relaxed in r²SCAN0", "program": "dft", "run_in": "r²SCAN0", "in_general": "The crystal is strained slightly along each independent direction, in the hybrid that relaxed it and its own magnetic order. Each cell's atoms are relaxed on a coarse k-mesh, and r²SCAN's change of stress on a fine one corrects for that, except in a magnetic or correlated insulator, or where a strain nearly closes r²SCAN's gap. The moduli are Hill's means at 0 K. The DFT code relaxes the crystal and each strained cell's atoms, and gives the stresses. Our own scripts combine them and fit the constants.", "caveats": ["Those differ slightly, which adds to the error of any difference between the runs, and can by itself fail a check."]}, "caution": "Some of these results are doubtful; see the notes after them.", "structure": {"cell": {"a": 5.764, "c": 9.743}, "sites": [["Cs", "1a", 0, 0, 0], ["Ti", "3g", 0.5, 0, 0.5], ["Bi", "1b", 0, 0, 0.5], ["Bi", "4h", "1/3", "2/3", 0.253]], "relaxed_in": "r²SCAN0", "starting_structure": "a calculated one from the Open Quantum Materials Database"}, "values": {"bulk_modulus_in_GPa": null, "shear_modulus_in_GPa": null, "Young's_modulus_in_GPa": null}, "notes_on_the_results": {"notes": ["There are no reliable elastic constants in r²SCAN0. The stiffness against some strain depends too strongly on the k-mesh. With 144 k-points on the coarse mesh in place of 75, the bulk and shear moduli are 27.5 and 17.9 GPa, and single strains' stiffnesses move by up to 163%.", "A linear fit to the stresses all the same gives, in GPa, C₁₁ = 72.7, C₁₂ = 48.6, C₁₃ = 10.2, C₃₃ = 21.3, C₄₄ = 9.2 (atoms relaxed under strains of about 2%, x along a and y in the plane of a and b). Hill's mean of those gives a bulk modulus of 26.6 GPa and a shear modulus of 11.6 GPa. These numbers may be far off, and don't count as results."]}, "run_times": {"this_calculation": ["r²SCAN relaxation in a fixed cell for the elastic constants, 5 runs (9 atoms, 600 k-points): from 41 s (3 steps) to 2.5 min (4 steps) on 16 vCPUs, summing to 6.5 min.", "r²SCAN0 relaxation in a fixed cell for the elastic constants, 4 runs (9 atoms, 75 k-points): from 3.2 min (1 step) to 9.8 min (4 steps) on 16 vCPUs, summing to 23 min.", "r²SCAN single point for the elastic constants, 8 runs (9 atoms): from 13 s (75 k-points) to 34 s (144 k-points) on 4 vCPUs (Intel Xeon), summing to 2.8 min.", "r²SCAN single point for the elastic constants, 2 runs (9 atoms, 600 k-points): 48 s each on 4 vCPUs (Intel Xeon).", "r²SCAN single point for the elastic constants, 2 runs (9 atoms, 600 k-points): 14 to 18 s each on 16 vCPUs (AMD EPYC).", "r²SCAN0 single point for the elastic constants, 2 runs (9 atoms, 144 k-points): 2.2 to 3.1 min each on 16 vCPUs (Intel Xeon).", "r²SCAN0 single point for the elastic constants, 2 runs (9 atoms, 144 k-points): 3.6 to 4.1 min each on 32 vCPUs.", "Together these used 14 vCPU-hours."]}}